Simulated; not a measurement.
{"formula": "Fe2NbS3", "space_group": "P2_1/m", "property": "one free layer's structure and bands, and the energy to peel it off the crystal", "method": {"name": "r²SCAN+rVV10", "program": "dft", "known_error": "Layers with moments or a Hubbard U are all but untested against measurement, and in our tests of r²SCAN+rVV10 on others its exfoliation energies lay within the wide scatter of measurements for three crystals and 35% under the one measurement for a fourth, and of gapless layers only graphene has been compared, whose work function it put 0.3 eV too low."}, "notes": ["The layer's values leave out spin–orbit coupling.", "The free layer keeps the order of spins that it has within the crystal, and no other was tried.", "r²SCAN can give a metal moments that the real one lacks, so the layer's may be false, and so may the bands that it has with them.", "The shortest contact between the crystal's layers is S–S.", "The layer was relaxed with about 14 Å of vacuum between its images, keeping its symmetry, and wasn't tested for distortions or unstable vibrations. Its cell is converged to about 0.3% by its stress, with any steps made between relaxations in fixed cells.", "The space group and the ground state are the bulk crystal's, as are the sizes of the errors in the later notes, though their warnings about the method hold for the layer too.", "The remaining notes are on the crystal's structure and ground state.", "Without a U, r²SCAN+rVV10 can turn an insulating sulfide or selenide with moments into a metal, as r²SCAN did GaV₄S₈ in our tests, though most such metals had no gap in HSE06 either.", "r²SCAN+rVV10 can give a metal moments that are too large, or that the real one lacks, and can choose the wrong order.", "r²SCAN puts the magnetic metals Cr, Fe and Co too low in energy beside many of their compounds, so this crystal's energy above the hull may be too high."], "caution": "Some of these results are doubtful; see the notes after them.", "structure": {"free_layer": {"layer_group_in_its_standard_setting": "p2_1/m11", "cell": {"a": 3.411, "b": 10.715, "gamma": 90.0}, "columns": ["element", "x", "y", "height_Å", "moment_within_its_sphere_μB"], "atoms": [["Fe", 0.75, 0.9684, -0.756, 2.83], ["Fe", 0.75, 0.5883, -0.038, 2.65], ["Fe", 0.25, 0.4117, 0.038, 2.65], ["Fe", 0.25, 0.0316, 0.756, 2.83], ["Nb", 0.75, 0.2242, -0.344, -0.48], ["Nb", 0.25, 0.7758, 0.344, -0.48], ["S", 0.25, 0.0944, -1.683, 0.05], ["S", 0.75, 0.4192, -1.541, 0.03], ["S", 0.75, 0.7587, -1.436, 0.05], ["S", 0.25, 0.2413, 1.436, 0.05], ["S", 0.25, 0.5808, 1.541, 0.03], ["S", 0.75, 0.9056, 1.683, 0.05]], "relaxed_in": "r²SCAN+rVV10"}, "bulk_crystal": {"cell": {"a": 6.893, "b": 3.415, "c": 9.469, "beta": 99.58}, "sites": [["Fe", "2e", 0.0556, 0.25, 0.4281], ["Fe", "2e", 0.5965, 0.25, 0.085], ["Nb", "2e", 0.2574, 0.25, 0.7092], ["S", "2e", 0.5902, 0.25, 0.8369], ["S", "2e", 0.7177, 0.25, 0.4899], ["S", "2e", 0.9278, 0.25, 0.1793]], "relaxed_in": "r²SCAN+rVV10", "starting_structure": "a guess, made by putting other elements into a known structure and scaling its cell"}}, "values": {"exfoliation_energy_meV_per_Å2": 20.4, "exfoliation_energy_meV_per_atom": 62, "exfoliation_energy_from_a_better_stacking_meV_per_Å2": 21.1, "layer_band_gap_eV": 0.0, "layer_states_at_fermi_level_per_eV_per_atom": 0.19, "layer_band_overlap_eV": 0.16, "layer_work_function_eV": 5.04, "layer_magnetic_order": "ferrimagnetic", "layer_net_moment_μB_per_formula_unit": 4.95, "layer_thickness_between_outermost_nuclei_Å": 3.37, "layer_strain_when_freed_percent": {"least": -0.3, "greatest": -0.1}, "layer_spacing_in_the_crystal_Å": 5.99, "shortest_contact_between_layers_Å": 3.49}, "ground_state": {"method": "r²SCAN+rVV10", "program": "dft", "energy_above_hull_meV_per_atom": 154, "magnetic_order": "ferrimagnetic", "kind_of_order_is_decided_in_this_method": false}, "notes_on_the_results": {"notes": ["By an estimate from runs of rigid layers, the crystal would gain 0.7 meV/Å² by sliding its layers to another stacking.", "The layer's bands overlap only slightly, and the method makes gaps too narrow, so the real layer may have one.", "The remaining notes are on the crystal's structure and ground state.", "The magnetic order is undecided, since the lowest states are too close to rank with confidence."]}, "run_times": {"this_property": ["r²SCAN+rVV10 single point, 10 runs (12 atoms, spin-polarised): from 14 s (96 k-points, cell with vacuum) to 88 s (1,056 k-points) on 16 vCPUs, summing to 8.9 min.", "r²SCAN+rVV10 relaxation in a fixed cell, 4 runs (12 atoms, 96 k-points, spin-polarised, cell with vacuum): from 23 s (5 steps) to 35 s (6 steps) on 16 vCPUs (AMD EPYC), summing to 1.8 min.", "r²SCAN+rVV10 single point with band energies, 3 runs (12 atoms, 96 k-points, spin-polarised, cell with vacuum): from 23 s (bands at 19 k-points) to 39 s (bands at 132 k-points) on 16 vCPUs, summing to 91 s.", "Together these used 3.3 vCPU-hours."]}}